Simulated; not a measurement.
{"formula": "TaO2", "space_group": "I4_1/a", "property": "Seebeck coefficient against doping and temperature", "of": {"carriers": "holes"}, "method": {"name": "Boltzmann equation at a constant relaxation time, on HSE06's bands with spin–orbit coupling, as our own script fitted them to its levels and r²SCAN's", "program": "The DFT code and BoltzTraP2 26.3.1", "known_error": "In our tests on 16 doped crystals with gaps under 1 eV in r²SCAN, it missed 66 measured coefficients by 20 μV/K in the median, and nine in ten by under 70. Our checks add no k-points between the lines that a note describes, so a value can occasionally be off by several times what they show, above all where many bands cross near an edge, as in a supercell."}, "notes": ["Each mass is that of one parabolic band with as many holes and the same conductivity or Seebeck coefficient. Those are of the holes alone, and count the undoped crystal's own among them.", "The values without an axis are for grains of all orientations side by side.", "While one sign of carrier conducts, the coefficient depends on how the relaxation time changes with energy, and not on its length. The second set of values has scattering in proportion to the density of states, which in doped crystals missed measurements by more, nearly always falling short, and sometimes had the wrong sign.", "Doping only moves the Fermi level in the static crystal's bands, which is crude at 10²¹ per cm³. Phonon drag and polarons are left out, and whether the crystal can be so doped or so heated isn't calculated."], "caution": "Some of these results are doubtful; see the notes after them.", "structure": {"origin_choice": 2, "cell": {"a": 13.748, "c": 5.946}, "sites": [["Ta", "16f", 0.1152, 0.1244, 0.4745], ["Ta", "16f", 0.1252, 0.3834, 0.2236], ["O", "16f", 0.0121, 0.3742, 0.9901], ["O", "16f", 0.0263, 0.3756, 0.503], ["O", "16f", 0.1249, 0.0246, 0.7488], ["O", "16f", 0.125, 0.012, 0.2574]], "relaxed_in": "r²SCAN", "starting_structure": "a calculated one from the Open Quantum Materials Database"}, "values": {"net_doping_per_cm3": [1e+18, 1e+19, 1e+20, 1e+21], "seebeck_coefficient_microvolt_per_K": {"300 K": [678, 479, 284, 118], "600 K": [783, 585, 388, 204], "900 K": [513, 638, 445, 253]}, "seebeck_coefficient_with_scattering_by_density_of_states_microvolt_per_K": {"300 K": [636, 438, 243, 68], "600 K": [728, 530, 333, 150], "900 K": [342, 594, 403, 217]}, "seebeck_coefficient_by_axis_microvolt_per_K": {"a": {"300 K": [670, 472, 277, 129], "600 K": [816, 617, 422, 245], "900 K": [null, 678, 486, 294]}, "c": {"300 K": [682, 483, 287, 112], "600 K": [762, 564, 366, 175], "900 K": [599, 602, 406, 210]}}, "conductivity_over_relaxation_time_1e18_per_ohm_m_s": {"300 K": [0.0058, 0.058, 0.56, 4.3], "600 K": [0.0041, 0.041, 0.41, 3.7], "900 K": [0.0045, 0.035, 0.35, 3.3]}, "conductivity_over_relaxation_time_by_axis_1e18_per_ohm_m_s": {"a": {"300 K": [0.0032, 0.032, 0.3, 2.2], "600 K": [0.0025, 0.025, 0.25, 2.3], "900 K": [0.0035, 0.025, 0.25, 2.5]}, "c": {"300 K": [0.011, 0.11, 1.1, 8.5], "600 K": [0.0075, 0.074, 0.73, 6.5], "900 K": [0.0065, 0.055, 0.54, 4.9]}}, "undoped_seebeck_coefficient_microvolt_per_K": {"600 K": -678, "900 K": -491}, "undoped_seebeck_coefficient_with_scattering_by_density_of_states_microvolt_per_K": {"600 K": -851, "900 K": -589}, "undoped_seebeck_coefficient_by_axis_microvolt_per_K": {"a": {"600 K": -896, "900 K": null}, "c": {"600 K": null, "900 K": -300}}, "undoped_conductivity_over_relaxation_time_1e18_per_ohm_m_s": {"600 K": 3.2e-05, "900 K": 0.0041}, "undoped_conductivity_over_relaxation_time_by_axis_1e18_per_ohm_m_s": {"a": {"600 K": 3e-05, "900 K": null}, "c": {"600 K": 3.6e-05, "900 K": 0.0043}}, "undoped_carriers_of_each_sign_per_cm3": {"600 K": 1800000000000000.0, "900 K": 2.6e+17}, "fermi_level_below_the_valence_band_top_eV": {"300 K": [-0.15, -0.09, -0.03, 0.06], "600 K": [-0.36, -0.24, -0.12, 0.02], "900 K": [-0.58, -0.41, -0.23, -0.04]}, "conductivity_mass_in_electron_masses": {"300 K": [4.9, 4.9, 5.1, 6.5], "600 K": [6.8, 6.8, 6.9, 7.6], "900 K": [8.1, 8.1, 8.1, 8.5]}, "seebeck_mass_in_electron_masses": {"300 K": [4.2, 4.2, 4.1, 4.4], "600 K": [4.7, 4.7, 4.7, 5.0], "900 K": [4.9, 4.9, 4.9, 5.0]}, "highest_power_factor_over_relaxation_time_1e10_W_per_m_K2_s": {"300 K": 6.1, "600 K": 16, "900 K": 21}, "doping_at_that_power_factor_per_cm3": {"300 K": 5e+20, "600 K": 1e+21, "900 K": 1e+21}, "seebeck_coefficient_at_that_power_factor_microvolt_per_K": {"300 K": 160, "600 K": 204, "900 K": 253}, "gap_of_these_bands_eV": 1.32}, "ground_state": {"method": "r²SCAN", "program": "dft", "energy_above_hull_meV_per_atom": 44, "magnetic_order": "none"}, "notes_on_the_results": {"notes": ["The bands are r²SCAN's, corrected by a fit to HSE06's own levels at 36 k-points. Near the edges the fit misses a point that is left out of it by about 5 meV, on average.", "The bands have a gap of 1.32 eV, against a gap of 0.68 eV in r²SCAN with spin–orbit coupling.", "Within 0.3 eV of their top, the valence bands have maxima at a point near k = (0, 0, 0.56) (2 valleys), at the zone-boundary point k = (0.5, 0.5, 0.5) (2 valleys, 0.10 eV lower), at a point near k = (1, 0, 0.33) (2 valleys, 0.14 eV lower), at a point near k = (0, 0, 0.33) (2 valleys, shared by 2 bands, 0.15 eV lower) and further off at other points. Here k is in the reciprocal axes of the conventional cell. Valleys with a barrier of under 15 meV between them count as one. Where two bands cross, the interpolation can make the crossing look like a valley.", "The sums count the calculated bands' states within 1.2 eV of the band edges, with BoltzTraP2's limit on the Fermi function's argument (fd._FD_XMAX) set to 60. For the second set, our script finds the mean squared velocity at each energy in bins of 0.005 meV, on up to eight randomly shifted k-meshes.", "BoltzTraP2 interpolated the bands from 260 k-points that symmetry leaves distinct, and misses further points near the edges by about 1 meV. The crystal's lattice planes lie up to 9.7 Å apart, so each k-point near a band edge was put on a line of 12 across the zone, at right angles to those planes. As a check, the sums were repeated with lines of half as many, with other random shifts. That changes the given tables of Seebeck coefficients and conductivities by 5% or less, with a coefficient's size taken as at least 86 μV/K and at most 500. Any that it changes by over 5%, or doesn't give, is null, as is an axis's coefficient wherever its conductivity is. So is any mass or power factor that rests on one, or itself changes by over 10%, or whose best doping isn't settled.", "The undoped crystal's own electrons and holes change the coefficient by 10 μV/K or more up to 10¹⁸ per cm³ at 900 K, and the second set's often at heavier doping and lower temperature too. Those values hang on the gap, and on giving electrons and holes the same relaxation time.", "The undoped values hang on the gap, and the coefficient above all on the assumption that electrons and holes have the same relaxation time. At 600 K they hold only for a perfect crystal, since a real one's defects can outnumber so few carriers. At 300 K so few carriers cross the gap that they aren't given.", "The highest power factor is sought among the dopings of 10¹⁷ to 10²¹ per cm³ that give the coefficient the carriers' own sign, and leave the Fermi level within 0.5 eV of the gap. At 600 and 900 K it is still rising at one of those limits.", "The remaining notes are on the crystal's structure and ground state.", "At its size, the gap in r²SCAN is typically 20 to 40% too narrow, by our tests, and can be under half the real one."]}, "run_times": {"this_property": ["r²SCAN+SOC single point with band energies, 7 runs (48 atoms, 45 k-points): from 30 s (bands at 6 k-points) to 3.0 min (bands at 38 k-points) on 16 vCPUs, summing to 13 min.", "Gaussian-process model of a hybrid's correction to the bands, 3 runs: 1 to 2 s each on 4 vCPUs (Intel Xeon), summing to 4 s.", "HSE06+SOC single point with band energies, 5 runs (48 atoms, 3×3×3 k-mesh, bands at 6 k-points, light settings): 11 to 16 min each on 16 vCPUs (Intel Xeon), summing to 73 min.", "r²SCAN+SOC single point with band energies, 5 runs (48 atoms, 45 k-points): from 91 s (bands at 38 k-points) to 2.8 min (bands at 37 k-points) on 16 vCPUs (Intel Xeon), summing to 11 min.", "BoltzTraP2, band interpolation and Boltzmann transport, 2 runs (48 atoms, 18 bands): 10 s (95 irreducible k-points) and 13 s (260 irreducible k-points) on 4 vCPUs (AMD EPYC).", "BoltzTraP2, band interpolation and search for valleys (48 atoms, 18 bands, 77 irreducible k-points): 3 s on 4 vCPUs (AMD EPYC).", "Together these used 26 vCPU-hours."]}}